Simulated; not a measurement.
{"formula": "SrMo(PO4)2", "space_group": "P-1", "property": "refractive index and optical absorption", "method": {"name": "r²SCAN+U by independent particles, moved to HSE06's gap, without excitons, local fields, phonons or spin–orbit coupling", "program": "dft", "known_error": "We have no test on magnets, and in our tests on 54 other crystals with direct gaps over 1.2 eV, it missed the refractive index measured below the gap by 3% on average."}, "notes": ["In a magnet one shift for all transitions is crude, and those within an ion's own shell, which colour many such crystals, are missing.", "The onsets share the error of HSE06's gap. In our one test on a magnet of a 4d or 5d metal HSE06's gap was about 2 eV wider than the measured one, and in 44 magnetic insulators of 3d metals it missed by 0.7 eV on average.", "Coordinates of k are in the reciprocal axes of the conventional cell.", "The remaining notes are on the crystal's structure and ground state.", "The gap in r²SCAN+U may be too narrow, but a U on Mo or W can also open a gap in a crystal that is really a metal.", "r²SCAN+U can choose the wrong magnetic order, or give one to a crystal that really has none."], "caution": "Some of these results are doubtful; see the notes after them.", "values": {"refractive_index_at_long_wavelengths": 1.82, "electronic_permittivity": 3.3, "refractive_index_at_589_nm": 1.88, "refractive_index_at_589_nm_by_polarisation": {"at 42° from a": 1.77, "at 37° from b": 1.9, "at 48° from c": 1.95}, "birefringence_at_long_wavelengths": 0.152, "birefringence_at_589_nm": 0.186, "abbe_number": null, "onset_of_direct_absorption_at_1_per_μm_eV": 2.51, "onset_above_band_gap_eV": 0.03, "onset_of_direct_absorption_at_10_per_μm_eV": 3.75, "direct_absorption_at_589_nm_per_μm": 0, "efficiency_of_an_ideal_solar_cell_0.5_μm_thick_by_direct_absorption_percent": 7.5}, "structure": {"cell": {"a": 5.503, "b": 7.128, "c": 9.013, "alpha": 106.63, "beta": 97.98, "gamma": 100.36}, "sites": [["Sr", "2i", 0.2068, 0.2768, -0.0041], ["Mo", "2i", 0.1405, 0.8437, 0.5785], ["P", "2i", 0.1218, 0.5144, 0.7559], ["P", "2i", 0.3625, 0.0341, 0.2954], ["O", "2i", 0.086, 0.5705, 0.1716], ["O", "2i", 0.0703, 0.7215, 0.7404], ["O", "2i", 0.1074, 0.3724, 0.5866], ["O", "2i", 0.1609, 0.979, 0.3942], ["O", "2i", 0.2253, 0.0095, 0.1327], ["O", "2i", 0.3756, 0.5485, 0.859], ["O", "2i", 0.4229, 0.0863, 0.7103], ["O", "2i", 0.4736, 0.7549, 0.6018]], "relaxed_in": "r²SCAN+U (U = 2.7 eV on Mo)", "starting_structure": "a calculated one from the Alexandria database"}, "ground_state": {"method": "r²SCAN+U", "program": "dft", "energy_above_hull_meV_per_atom": 98, "magnetic_order": "antiferromagnetic"}, "notes_on_the_results": {"notes": ["Every transition is moved up by 0.38 eV, which makes the least direct gap 2.49 eV, as in HSE06. That is also its band gap, to within 0.02 eV.", "The transition across r²SCAN+U's least direct gap, at the zone-boundary point k = (0, 0, 0.5), is weak: its Kane energy 2|p|²/m is 0.01 eV, as a mean over polarisations. No transition at that point up to 3.0 eV higher has a mean Kane energy of 1 eV.", "Some polarisation reaches 1 per μm at 2.49 eV, and each has done so by 2.81 eV. But they don't all reach it at once until 3.76 eV.", "Up to 9 eV, the mean ε₂, smoothed by 0.1 eV, has peaks of 1.3 at 3.8 eV, 1.3 at 5.5 eV and 2.0 at 7.0 eV.", "The mean index rises by 0.0484 from 656 to 486 nm, for an Abbe number of 18.1, which doesn't count, since the crystal absorbs at or near those wavelengths.", "Sunlight (AM1.5G) offers 6.5 mA/cm² above the band gap of 2.48 eV, of which a film 500 nm thick on a mirror, with no reflection at its front, absorbs 3.7. With only the radiative loss of a perfect absorber with that gap, a film's efficiency would be 7.5%.", "HSE06 can hold up moments and open a false gap in a compound of a 4d or 5d metal that is really a metal, as many ruthenates and molybdates are.", "The remaining notes are on the crystal's structure and ground state.", "A U works against bonds between atoms of Mo or W, and favours moments in their place. In this crystal, atoms of Mo or W have moments, and their polyhedra share edges or faces. Not all such neighbours really bond. But if these do, their moments, their couplings and the gap may be false, and a form with shorter bonds may be more stable. An oxide may also seem much more stable than it is: of 36 with such moments, the U lowered the energy above the hull in 28, and by over 100 meV per atom in 11."]}, "run_times": {"this_property": ["HSE06 single point with band energies, 2 runs (24 atoms, 30 k-points, bands at 7 k-points, spin-polarised): 88 to 94 s each on 16 vCPUs (AMD EPYC).", "PBEsol+U single point, 2 runs (24 atoms, 12 k-points, spin-polarised): 18 to 19 s each on 4 vCPUs (AMD EPYC).", "PBEsol+U search for the lowest filling of the orbitals (24 atoms, 12 k-points, spin-polarised, light settings): 82 s on 4 vCPUs (AMD EPYC).", "r²SCAN+U single point with independent-particle optics (24 atoms, 144 k-points, 173 bands, k·p interpolation between the k-points, spin-polarised): 3.2 min on 16 vCPUs (AMD EPYC).", "r²SCAN+U single point with independent-particle optics (24 atoms, 144 k-points, 1 k-point for the optics, 54 empty bands, spin-polarised): 2.5 min on 16 vCPUs (AMD EPYC).", "Together these used 2.5 vCPU-hours."]}}